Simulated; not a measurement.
{"step": "CH3C(CH2)(CH3)N* → CH3C(CH3)N* + CH2*", "face": "Mo(111)", "about": "Part of a network of reactions for the thermal atomic layer deposition of Mo on itself. The slab was cut from the crystal at rev-vdW-DF2's lattice (a = 3.149 Å), and is 9.7 Å thick, with its lowest 50% of atoms held. In rev-vdW-DF2 its surface energy is 8% above that of the lowest face that was tried, (110). In rev-vdW-DF2's tests of this slab with Cl, CO and an adatom, a finer k-mesh than the energies' moved an energy of adsorption by up to 0.03 eV (1.5%), a wider cell (where the site was the same) by 0.010 eV (0.6%), and more held layers by 0.06 eV (3.7%), where the percentages are of those energies' mean size.", "method": "Plane-wave PAW DFT in our DFT code. rev-vdW-DF2 made the structures and vibrations, from starts that learned potentials proposed, and r²SCAN+rVV10, optB88-vdW and RPBE are single points on those structures. optB88-vdW is close kin to rev-vdW-DF2, so their agreement shows little, and RPBE has no dispersion, so it binds large fragments too weakly. A star marks what is adsorbed. Each fragment is alone in its cell on a clean face, where a film that grows is crowded and rough. Energies are electronic, with no zero-point energy unless they say so. The slab is Mo84, with its lowest 42 atoms held, in a cell of 1.20 nm² by 27.5 Å, with a dipole correction. Its k-mesh is 2×2 shifted for structures and 3×3 shifted for energies, which are extrapolated from a Gaussian smearing of 0.2 eV. Each energy had a search for lower electronic states. rev-vdW-DF2's also tested for a magnet, and the other methods have spin only where it found one. Wavenumbers are with the slab held still, so by the reduced mass the stretch of a bond to one of its atoms is too low, by up to about half where that atom is much the lighter. Reactants and products are each at their lowest found, and apart, from runs that aren't among those timed here. Atoms count as bonded within 1.22 times the sum of their covalent radii plus 0.1 Å, and hollows of different stacking aren't told apart.", "search": "The learned potential PET-MAD began 18 scans and 40 guesses with the bonds half made, and refined the lowest, which it also tried at 24 other places. Another learned potential climbed from 32 copies of the lowest tops. DFT tried 2 of the lowest paths, and a lower one may exist. Moves between sites and conformers are taken to be faster than the step. One calculator jumped between all these structures, which is the likely cause of any warning on its trajectory's energy.", "known_errors": ["Against 15 barriers of small molecules on Ru, Rh, Ir and NiAl, derived from measurements (three are those of functionals that match molecular beams, one of them RPBE), the mean absolute error was 0.41 eV (46% of the mean size) in rev-vdW-DF2, 0.50 (55%) in r²SCAN+rVV10, 0.35 (39%) in optB88-vdW and 0.16 (18%) in RPBE. On average rev-vdW-DF2 put the 7 from the gas 0.56 eV (77%) too low, the 5 splittings on the surface 0.29 eV (31%) too low and the 3 recombinations 0.28 eV (22%) too high. In rev-vdW-DF2, 29 differences between them of over 0.2 eV (0.87 on average) were 58% off, and 86% had the right sign. So rev-vdW-DF2 missed our pass mark (0.2 eV and 25%, with differences under 50% off and 85% right in sign). RPBE met it. Trends between faces are barely tested. No measured case had a halogen, a precursor or a large ligand, or was on Mo or a silicide.", "A random 162 steps were searched again on PET-MAD alone, about three times as hard and from another seed. In rev-vdW-DF2 its top was over 0.1 eV lower (about 14% of a typical barrier) in 24, and that much higher in 11. Only 10 of the lower ones were converged saddles that lead to the products, and those were at most 0.5 eV lower.", "As a test of the program alone, VASP made r²SCAN+rVV10 single points on the same structures for 1099 steps of smaller fragments without spin. Its barriers differed from our DFT code's by a mean 0.004 eV (0.6% of their mean size), and by at most 0.03."], "outcome": "The top is a saddle that was converged on DFT's forces, with a negative curvature along its mode. DFT relaxations from its two sides gave the structures before and after it. Those could stop at 0.05 eV/Å, so either may be a shelf and no true minimum.", "top_above_the_reactants_eV": {"rev-vdW-DF2": 0.73, "r²SCAN+rVV10": 0.75, "optB88-vdW": 0.7, "RPBE": 0.56, "range": "0.19 eV, 28% of their mean size (0.05 eV without RPBE)"}, "reaction_energy_eV": {"rev-vdW-DF2": -0.1, "r²SCAN+rVV10": -0.06, "optB88-vdW": -0.12, "RPBE": -0.25, "range": "0.19 eV, 143% of their mean size (0.06 eV without RPBE)", "signs": "agree"}, "rates": {"about": "By transition-state theory, at kT/h over the highest in free energy of the top and the two sides, with no tunnelling, diffusion or count of equivalent paths. Where two fragments meet, a constant is per site, and is to be multiplied by both coverages. The adsorbate's atoms vibrate harmonically on a rigid slab, with imaginary modes and those under 50 cm⁻¹ raised to that, which understates the entropy of what is loosely bound.", "°C": [200, 300, 400], "forward": {"rev-vdW-DF2_zero_point_change_to_the_top_eV": -0.05, "rev-vdW-DF2_prefactor_over_the_top_at_300_°C_per_s": "9.5e+12", "log10_rate_constant_per_s": {"rev-vdW-DF2": [5.7, 7.0, 7.9], "r²SCAN+rVV10": [5.4, 6.8, 7.8], "optB88-vdW": [5.9, 7.2, 8.1], "RPBE": [7.4, 8.5, 9.2], "range": [2.0, 1.7, 1.4], "range_without_RPBE": [0.5, 0.4, 0.3]}}, "backward": {"rev-vdW-DF2_zero_point_change_to_the_top_eV": 0.05, "rev-vdW-DF2_prefactor_over_the_top_at_300_°C_per_s": "1.4e+12", "log10_rate_constant_per_s": {"rev-vdW-DF2": [2.8, 4.4, 5.5], "r²SCAN+rVV10": [3.0, 4.6, 5.7], "optB88-vdW": [2.8, 4.4, 5.5], "RPBE": [2.9, 4.5, 5.6], "range": [0.2, 0.2, 0.2], "range_without_RPBE": [0.2, 0.2, 0.2]}}}, "in_rev-vdW-DF2": {"apart": {"CH3C(CH2)(CH3)N*": "C to 2 Mo; C to 1 Mo; N to 4 Mo", "CH2*": "C to 3 Mo", "CH3C(CH3)N*": "C to 1 Mo; N to 4 Mo"}, "along_the_path": {"before": {"eV_against_the_top_on_the_structures_mesh": -0.7, "parting_C1–C4_Å": 1.55, "bonded": "C to 2 Mo; C to 1 Mo; N to 4 Mo"}, "top": {"eV_against_the_top_on_the_structures_mesh": 0.0, "parting_C1–C4_Å": 1.99, "bonded": "C to 3 Mo; H to 1 Mo (×2); C to 1 Mo (×2); N to 3 Mo"}, "after": {"eV_against_the_top_on_the_structures_mesh": -0.59, "parting_C1–C4_Å": 2.92, "bonded": "C to 3 Mo; C to 1 Mo (×2); H to 1 Mo; N to 3 Mo"}}, "at_the_top": {"bonds_to_the_slab_Å": {"C1–Mo(s)": [2.26, 2.33, 2.65], "H2–Mo(s)": [2.07], "C4–Mo(s)": [2.45], "C9–Mo(s)": [2.61], "H12–Mo(s)": [2.12], "N13–Mo(s)": [2.07, 2.1, 2.45]}, "own_bonds_Å": {"C4–C5": 1.52, "C4–C9": 1.53, "C4–N13": 1.4}, "bader_charge_e": -1.44, "bader_charges_e": {"C1": -0.54, "C4": 0.38, "C5": 0.03, "C9": -0.04, "N13": -1.24}, "work_function_eV": {"clean": 4.27, "with_it": 3.71}, "d_band_centre_of_the_bonded_atoms_when_clean_eV": -0.14, "largest_move_of_a_slab_atom_Å": 0.27, "wavenumbers_cm-1": "373i 101 129 149 199 222 233 264 286 319 419 434 521 546 570 802 872 927 952 1004 1031 1094 1154 1198 1332 1342 1347 1374 1426 1435 1497 2544 2610 2918 2937 2944 2985 3016 3023", "structure_Å": "C1 0.00 0.00 1.35; H2 0.24 -1.09 1.53; H3 0.42 0.54 2.22; C4 -1.79 -0.53 2.04; C5 -1.37 -1.48 3.17; H6 -0.68 -1.00 3.87; H7 -2.28 -1.79 3.71; H8 -0.90 -2.38 2.75; C9 -2.44 0.74 2.61; H10 -3.42 0.47 3.04; H11 -1.80 1.19 3.39; H12 -2.70 1.56 1.89; N13 -2.50 -1.16 1.02; Mo(s) 0.72 0.72 -0.67; Mo(s) -1.72 0.98 0.11; Mo(s) 1.53 -1.70 0.03; Mo(s) -3.57 -0.70 -0.69; Mo(s) -2.55 -3.03 0.08"}}, "run_times": ["a search for a fragment's poses with the learned potential PET-MAD (97 atoms): 558 s on 16 vCPUs (AMD EPYC).", "a search for a step's saddles with the learned potential PET-MAD (97 atoms): 767 s on 16 vCPUs (AMD EPYC).", "rev-vdW-DF2 search for a saddle and its ends in our DFT code, with the learned potential PET-MAD choosing the steps (97 atoms): 821 s on 16 vCPUs (AMD EPYC).", "rev-vdW-DF2 relaxation of a slab in our DFT code (84 atoms): 71 s on 16 vCPUs (Intel Xeon).", "rev-vdW-DF2 single point on a slab in our DFT code, with a search for lower electronic states, 2 runs (84 atoms): 73 to 595 s each on 16 vCPUs (AMD EPYC, Intel Xeon).", "r²SCAN+rVV10 single point on a slab in our DFT code, with a search for lower electronic states, 2 runs (84 to 97 atoms): 220 to 482 s each on 16 vCPUs (AMD EPYC, Intel Xeon).", "optB88-vdW single point on a slab in our DFT code, with a search for lower electronic states, 2 runs (84 to 97 atoms): 70 to 424 s each on 16 vCPUs (AMD EPYC, Intel Xeon).", "RPBE single point on a slab in our DFT code, with a search for lower electronic states, 2 runs (84 to 97 atoms): 80 to 231 s each on 16 vCPUs (AMD EPYC, Intel Xeon).", "searches for saddles and their ends with a learned potential, and not DFT (97 atoms): 25 s on one shared H100.", "a run of our DFT code that needed more memory (97 atoms): 504 s on 16 vCPUs (AMD EPYC).", "rev-vdW-DF2 single point on a slab in our DFT code, with a search for lower electronic states (97 atoms): 350 s on 32 vCPUs (AMD EPYC).", "rev-vdW-DF2 force constants of an adsorbate by finite differences in our DFT code, 3 runs (97 atoms): 641 to 1,359 s each on 16 vCPUs (AMD EPYC, Intel Xeon)."]}